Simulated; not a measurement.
{"formula": "Hf6IrSb2", "space_group": "P-62m", "property": "Mössbauer parameters", "of": {"nucleus": "121Sb"}, "method": {"name": "r²SCAN", "program": "dft", "known_error": "In our tests its isomer shifts missed 16 measured ones by 0.5 mm/s on average, and its quadrupole couplings missed 83 measured ones of various elements, three of them Sb's, by 10% in the median."}, "notes": ["The parameters are for atoms at rest. Velocities are for the γ ray of 37.13 keV. The coupling is eQVzz, for the ground level's tabulated quadrupole moment Q of −543 mb (Stone, IAEA, INDC(NDS)-0833, 2021).", "The isomer shift is against InSb, from the density at the nucleus by a straight line that is fitted to the measured shifts of 16 sites. In our tests that line put InSb itself at +0.47 mm/s, and not at zero. How well it ranks similar crystals hasn't been tested.", "Spin–orbit coupling is left out, which can move the gradients at and beside Hf, Ir and Sb. In our tests it moved some heavy elements' by next to nothing, and Bi's in Bi₂Se₃ by over half."], "structure": {"cell": {"a": 7.78, "c": 3.617}, "sites": [["Hf", "3f", 0.4007, 0, 0], ["Hf", "3g", 0.7505, 0, 0.5], ["Ir", "1a", 0, 0, 0], ["Sb", "2d", "1/3", "2/3", 0.5]], "relaxed_in": "r²SCAN", "starting_structure": "a calculated one, made by putting other elements into a structure from the Materials Project or the Crystallography Open Database and relaxing it with the learned potential PET-OMat"}, "values": {"sites": {"Sb": {"isomer_shift_mm_per_s": 2.38, "quadrupole_coupling_mm_per_s": 0.9, "Vzz_1e21_V_per_m2": -2.06, "asymmetry": 0, "Vzz_axis": "along c"}}}, "ground_state": {"method": "r²SCAN", "program": "dft", "energy_above_hull_meV_per_atom": 0, "magnetic_order": "none"}, "notes_on_the_results": {"notes": ["By Löwdin's projections, Sb's valence shell holds 1.42 s and 3.69 p electrons, of which the p orbital along the axis of Vzz holds 1.22 electrons, and the two across it 1.23 each on average. These counts move charge from anions to cations, so they compare only between sites with like neighbours, and to about 0.03 electron. In our tests an imbalance of under 0.2 electron followed the gradient poorly. In a few test crystals an s electron was worth about −19 mm/s of shift, and a p electron +1."]}, "run_times": {"this_property": ["r²SCAN single point with electric field gradients (9 atoms, 2,783 k-points): 42 s on 16 vCPUs (AMD EPYC).", "r²SCAN single point with electric field gradients (9 atoms, 1,152 k-points): 84 s on 4 vCPUs (AMD EPYC).", "r²SCAN single point (9 atoms, 686 k-points): 61 s on 4 vCPUs (AMD EPYC).", "Together these used 21 vCPU-minutes."]}}